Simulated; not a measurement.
{"formula": "C6H14Cl2FeNO5", "space_group": "P-1", "property": "magnetic ground state among collinear orders", "method": {"name": "r²SCAN+rVV10", "program": "dft", "known_error": "On insulators without a U in our tests, it told rightly whether a magnet has a net moment or is an antiferromagnet in 124 of 135, missed measured ordered moments by 0.4 μB on average, and gave an order to 9 of 22 that really have none. Its competing phases and elements may have used one too. Put on one zero, their energies agreed within 0.13 meV per atom in nine of ten, but about one magnetic run in fifty ended in another state."}, "notes": ["The moments are spins alone, and a site's is that within a sphere whose radius is about 0.4 of its atom's shortest bond.", "A label such as O2 counts that element's sites, in the structure's order.", "Without a U, the gap in r²SCAN+rVV10 of a compound with moments on an open d shell can be several times too narrow."], "caution": "Some of these results are doubtful; see the notes after them.", "structure": {"cell": {"a": 7.138, "b": 8.554, "c": 9.795, "alpha": 91.77, "beta": 98, "gamma": 94.03}, "sites": [["N", "2i", 0.0679, 0.2387, 0.3015], ["H", "2i", 0.0123, 0.2764, 0.2039], ["H", "2i", 0.0381, 0.8202, 0.5164], ["H", "2i", 0.0273, 0.3758, 0.9949], ["H", "2i", 0.0829, 0.4668, 0.3917], ["H", "2i", 0.1342, 0.9398, 0.664], ["H", "2i", 0.1107, 0.0177, 0.2151], ["H", "2i", 0.1623, 0.7204, 0.0001], ["H", "2i", 0.2237, 0.5962, 0.6254], ["H", "2i", 0.2473, 0.3386, 0.4752], ["H", "2i", 0.2462, 0.067, 0.3801], ["H", "2i", 0.2837, 0.422, 0.3144], ["H", "2i", 0.3232, 0.7294, 0.7613], ["H", "2i", 0.3102, 0.1591, 0.2308], ["H", "2i", 0.3693, 0.7619, 0.591], ["Fe", "2i", 0.374, 0.2378, 0.8334], ["C", "2i", 0.094, 0.8195, 0.6261], ["C", "2i", 0.1788, 0.3765, 0.3767], ["C", "2i", 0.1927, 0.111, 0.2802], ["C", "2i", 0.2614, 0.7201, 0.6526], ["C", "2i", 0.398, 0.9632, 0.9902], ["C", "2i", 0.4515, 0.4678, 0.0593], ["O", "2i", 0.0694, 0.645, 0.9465], ["O", "2i", 0.2766, 0.0308, 0.9132], ["O", "2i", 0.3591, 0.3378, 0.0373], ["O", "2i", 0.3708, 0.8405, 0.0534], ["O", "2i", 0.4747, 0.5514, 0.1691], ["Cl", "2i", 0.078, 0.2974, 0.7536], ["Cl", "2i", 0.462, 0.1412, 0.6386]], "relaxed_in": "r²SCAN+rVV10", "starting_structure": "a measured one from the Crystallography Open Database"}, "values": {"magnetic_order": "antiferromagnetic", "kind_of_order_is_decided_in_this_method": true, "net_moment_μB_per_formula_unit": 0.0, "site_moments_μB": {"Fe": [3.86, -3.86], "O2": [0.05, -0.05], "O3": [0.04, -0.04], "O4": [0.04, -0.04], "O5": [0.06, -0.06], "Cl1": [0.16, -0.16], "Cl2": [0.16, -0.16]}, "list_of_orders": [{"order": "spins opposed in all of the Fe–Fe pairs at 5.51 Å, all at 5.54 Å, all at 7.14 Å and all at 8.07 Å", "energy_meV_per_magnetic_atom": -24}, {"order": "the ground state's order (spins opposed in all of the Fe–Fe pairs at 5.51 Å, all at 5.54 Å, none at 7.14 Å and all at 8.07 Å)", "energy_meV_per_magnetic_atom": -24}, {"order": "spins opposed in all of the Fe–Fe pairs at 5.51 Å, all at 5.54 Å, all at 7.14 Å and none at 8.07 Å", "energy_meV_per_magnetic_atom": -23}, {"order": "spins opposed in all of the Fe–Fe pairs at 5.51 Å, all at 5.54 Å, none at 7.14 Å and none at 8.07 Å", "energy_meV_per_magnetic_atom": -23}, {"order": "parallel spins", "energy_meV_per_magnetic_atom": 0}]}, "ground_state": {"method": "r²SCAN+rVV10", "program": "dft", "energy_above_hull_meV_per_atom": 121}, "notes_on_the_results": {"notes": ["By their coarse meshes of k-points, the list's energies can be several meV off.", "Its volume ends 6% smaller than in the measured structure from which it began. The calculation leaves out thermal and zero-point expansion.", "Spins are opposed in all of the Fe–Fe pairs at 5.51 Å and in all at 5.54 Å. The spins form alternating (010) layers, 4.1 to 4.5 Å apart.", "This is the lowest state found from 17 collinear starts. The list's distances and energies, per Fe, are from rougher runs with fewer k-points, on the structure relaxed from parallel spins. With the two compared states relaxed and with the full k-points, this state lies 24 meV per Fe below parallel spins. The order that is lowest in the list has no final run to set against this one, so the pattern of the opposed spins is in doubt. The list leaves out further states, from −13.7 up."]}}